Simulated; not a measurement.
{"formula": "RuCuGa2", "space_group": "Cmme", "property": "optical response and colour of a metal", "method": {"name": "r²SCAN", "program": "dft", "known_error": "In our tests on 21 metals, its reflectance near 633 nm missed the measured one by 4 percentage points in the median, but by 19 to 28 in copper, TiN and AuAl₂, and in an earlier test by 38 in VN."}, "notes": ["The spectrum is that of independent particles, without local fields or spin–orbit coupling. The free electrons' damping isn't calculated, but taken as 0.1 eV. The transitions between bands are smeared by 0.1 eV, and their lifetimes, which would smooth peaks and dips, are left out.", "A reflectance is a flat surface's at normal incidence, and the colour is that of its mirror reflection in daylight. They and ε are means over polarisations. The film is free-standing and has that mean ε, and the sunlight is AM1.5G. The sphere is far smaller than the wavelength, and a value for a range is a mean over photon energy.", "r²SCAN puts the filled d bands of Cu too high, so any transitions from them begin too low, in a true metal by some tenths of an eV.", "The lowest plasmon is taken as the first energy at which ε₁ rises through zero with an ε₂ under 2, or under 5 if that zero is sharp. The strongest peak of energy loss can lie far higher. Over 8 eV ε₁ often grazes zero, so the plasmon can be many eV wide, and another zero could have counted. Its energy hasn't been tested against measurement."], "structure": {"cell": {"a": 5.018, "b": 8.276, "c": 5.155}, "sites": [["Ru", "4g", 0, 0.25, 0.3118], ["Cu", "4a", 0.25, 0, 0], ["Ga", "4b", 0.25, 0, 0.5], ["Ga", "4g", 0, 0.25, 0.8195]], "relaxed_in": "r²SCAN", "starting_structure": "a calculated one, made by putting other elements into a structure from the Materials Project or the Crystallography Open Database and relaxing it with the learned potential PET-OMat"}, "values": {"unscreened_plasma_energy_of_free_electrons_eV": 2.94, "least_unscreened_plasma_energy_over_polarisations_eV": 2.65, "polarisation_of_plasmon_and_onset": "along a", "lowest_plasmon_eV": 17.91, "interband_onset_eV": null, "reflectance_percent": {"450 nm": 47, "550 nm": 45, "633 nm": 44, "650 nm": 44}, "permittivity_at_633_nm": {"ε1": 11, "ε2": 15}, "interband_ε2": {"0.5 eV": 30, "0.75 eV": 41, "1 eV": 32, "1.25 eV": 14, "1.5 eV": 12, "2 eV": 15, "3 eV": 18, "5 eV": 12}, "colour_CIELAB": {"L*": 73, "a*": 0, "b*": -2, "C*": 3}, "sunlight_absorbed_by_an_opaque_piece_percent": 52, "daylight_through_a_10_nm_film_percent": 26, "width_of_hyperbolic_range_eV": 0.0, "absorption_of_a_small_sphere_in_water_um2_per_um3": {"400 to 700 nm": 9.5, "700 to 1350 nm": 6.0}, "mean_interband_ε2_from_800_to_2500_nm": 26}, "ground_state": {"method": "r²SCAN", "program": "dft", "energy_above_hull_meV_per_atom": 45, "magnetic_order": "none"}, "notes_on_the_results": {"notes": ["The free electrons' plasma energy is 2.94 eV (3.3 along a, 2.6 along b and 2.8 along c). The plasmon is given for light polarised along a, where the crystal conducts best. That polarisation's ε₁ first rises through zero at 0.68 eV, but with an ε₂ of 27 that is too damped to count as a plasmon. The lowest zero that is sharp, or has little loss, is the plasmon at 17.91 eV.", "Up to 8 eV, the mean ε₂ of the transitions between bands has local peaks of 41 at 0.8 eV and 19 at 2.8 eV. For light polarised along a, the ε₂ of the transitions between bands is already over 1 at 0.3 eV, the lowest energy that is looked at, so no onset is given. A clear window, in which it stays under 1 just above the plasmon, is looked for only where the plasmon lies under 5 eV.", "At 633 nm, depending on the polarisation, it reflects 47% along a, 40% along b and 44% along c, a contrast of 7 points.", "Between 0.5 and 5 eV, a small sphere of it in water absorbs with its most prominent peak at 1.39 eV, where its cross-section for each volume is 9.0 μm² per μm³ and ε is −1.2 + 12i for the polarisation that absorbs most. By 5 eV that cross-section has risen further, to 43. The sphere's plasmon needs ε₁ near −3.5 and a small ε₂.", "From 4.12 eV to 6.07 eV, ε₁ is negative for one polarisation and positive for another, and that is the widest of several such stretches. But to count as hyperbolic it has to be larger in size than ε₂ in both, and no such range is 0.05 eV wide. Within that stretch it comes nearest at 4.57 eV, where ε is 0.40 + 14i along a, 4.3 + 17i along b and −3.0 + 12i along c."]}, "run_times": {"this_property": ["r²SCAN single point with independent-particle optics (8 atoms, 576 k-points, 288-point k-mesh for the optics, 106 bands, k·p interpolation between the k-points): 1.8 min on 4 vCPUs (AMD EPYC)."]}}